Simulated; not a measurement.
{"formula": "CdI2", "space_group": "P-3m1", "property": "lattice thermal conductivity", "of": {"temperature_K": 600}, "method": {"name": "the phonons' Boltzmann equation with three-phonon, four-phonon and isotope scattering, and wave-like tunnelling between branches, on forces from r²SCAN+rVV10", "program": "The DFT code, phono3py 4.13 and FourPhonon 1.3, with our own scripts for the force constants", "known_error": "In our tests near 300 K, some in PBEsol, crystals that were too anharmonic for this method or had imaginary modes came out at 0.3 to 4 times the measured value."}, "notes": ["An element's sites are numbered in the order in which the structure lists them.", "Wavevectors q are in the reciprocal axes of the conventional cell.", "The values leave out spin–orbit coupling.", "The remaining notes are on the crystal's structure and ground state.", "The gap of a halide in r²SCAN+rVV10 is typically 25 to 35% too narrow, by our tests.", "With spin–orbit coupling a gap in r²SCAN+rVV10 is usually too narrow, so it needn't be nearer the real one than the gap without."], "caution": "Some of these results are doubtful; see the notes after them.", "values": {"conductivity_W_per_m_K": null}, "structure": {"cell": {"a": 4.247, "c": 20.691}, "sites": [["Cd", "1a", 0, 0, 0], ["Cd", "2d", "1/3", "2/3", 0.3331], ["I", "2c", 0, 0, 0.25], ["I", "2d", "1/3", "2/3", 0.5838], ["I", "2d", "1/3", "2/3", 0.9169]], "relaxed_in": "r²SCAN+rVV10", "starting_structure": "a calculated one from the Materials Project"}, "ground_state": {"method": "r²SCAN+rVV10", "program": "dft", "energy_above_hull_meV_per_atom": 0, "magnetic_order": "none"}, "notes_on_the_results": {"notes": ["The conductivity isn't settled, since in displacements as large as thermal motion's at 600 K the cubic forces are 35.5% of the harmonic ones, and we trust force constants of the lattice at rest only up to 30%. The fitted force constants give no imaginary phonon.", "Its phonons' widths are on average 14.8% of their frequencies, where we trust this perturbation theory only up to 8%. Much of the heat would pass by tunnelling between modes, which this method overestimates in a crystal of weakly bound layers, chains or molecules. The solution itself came to 0.51 W/(m K), as a mean over directions. That and the figures below may be far off, and count as no values. In our tests, crystals that were too anharmonic mostly came out at 0.4 to 0.9 times their measured conductivities, but CuI at 4 times. The force constants were fitted to the forces in 100 randomly displaced supercells, with Born charges found by perturbation theory with r²SCAN.", "By direction, the solution came to 0.65 W/(m K) in the plane of a and b, and 0.22 along c. The lowest isn't settled, since much of it is tunnelling between modes, which this method overestimates across weakly bound layers or chains.", "The heat capacity is 1.15 MJ/(m³ K). In displacements as large as classical thermal motion's, the cubic forces are 35% of the harmonic ones. The strongest bonds set that figure, which says little of a loosely held atom. Over all the modes, most of which carry little heat, the phonons' widths are on average 14.8% of their frequencies. Four-phonon collisions make 18% of the scattering of those that carry the heat.", "Half of the heat is carried by phonons below 29 cm⁻¹, and nine tenths below 63, in a spectrum that reaches 150. Half is carried by free paths of over 5.0 nm, in modes that hold 2.5% of the heat capacity. Half is carried by phonons that are faster than 1.4 km/s, and half by those that live longer than 3.1 ps. These medians follow whichever modes still carry the heat, so more scattering can raise them.", "By frequency, in steps of 10 cm⁻¹ from zero, the shares of the heat are 10, 24, 19, 17, 12, 7, 4, 3 and 1%, with 4% above 90. By branch, counted from the lowest at each wavevector, the first 6 carry 11, 12, 10, 10, 13 and 9%, and the other 21 together 35%.", "These are the 8 modes with the largest shares of the heat on this mesh of 1,083 wavevectors, each with its number of equivalent wavevectors, its frequency, speed and lifetime, and their joint share: branch 3 at q = (1/19, 0, 0), ×6, 13 cm⁻¹, 2.8 km/s, 18 ps, 4.1%; branch 5 at q = (1/19, 0, 1/3), ×6, 15 cm⁻¹, 2.3 km/s, 12 ps, 2.0%; branch 2 at q = (1/19, 0, 0), ×6, 7 cm⁻¹, 1.5 km/s, 31 ps, 1.9%; branch 5 at q = (0, 1/19, 1/3), ×6, 16 cm⁻¹, 2.4 km/s, 11 ps, 1.9%; branch 5 at q = (0, 0, 1/3), ×2, 10 cm⁻¹, 1.9 km/s, 40 ps, 1.8%; branch 2 at q = (0, 1/19, 1/3), ×6, 9 cm⁻¹, 1.3 km/s, 30 ps, 1.5%; branch 6 at q = (1/19, 1/19, 1/3), ×12, 24 cm⁻¹, 2.4 km/s, 4.9 ps, 1.4%; branch 2 at q = (1/19, 0, 1/3), ×6, 9 cm⁻¹, 1.3 km/s, 26 ps, 1.3%. The modes nearest Γ also stand for the longer waves that the mesh misses, so their shares, and those of the lowest frequencies, depend on the mesh. The four-phonon rates are sampled at random, so the lifetime and share of a mode that is scattered mostly that way can be far off.", "It would be 18% higher without four-phonon scattering, the same with one isotope of each element, and 2% lower by relaxation times, which treat every collision as resisting the flow. Tunnelling between modes gives 23% of it, or 0.12 W/(m K), which is left out of the shares of the heat above. Our own correction for the longest sound waves, which phono3py's mesh samples poorly, gives 6% of the conductivity. In grains of 100 nm, whose walls scatter every phonon, it is 0.47 W/(m K), or 92% as much. That includes 0.12 W/(m K) of tunnelling, which was calculated again with the walls' scattering added to the modes' widths. Of the heat in those grains, tunnelling aside, half is carried below 32 cm⁻¹ and nine tenths below 67, and the lowest three branches carry 30%. Tunnelling isn't calculated again for the mean values without four-phonon scattering and with one isotope of each element, but is held at 0.12 W/(m K).", "By the fitted force constants, the lowest optical mode at Γ is 14 cm⁻¹, moving the atoms mostly perpendicular to c, with 67% of its kinetic energy on I (24% on I2 and 22% on I3) and 33% on Cd (22% on Cd2 and 11% on Cd1); and the lowest mode of the waves that double the cell, at A, is 8 cm⁻¹, moving the atoms mostly perpendicular to c, with 68% of its kinetic energy on I (37% on I2 and 31% on I1) and 32% on Cd (32% on Cd2). Under 40 cm⁻¹ the fit can be off by tens of cm⁻¹, and can hide a weak instability. A mode can be low because its atoms are heavy, so these shares needn't show which atom is held most loosely.", "At 600 K its phonons are strongly damped. Heat then also shifts their frequencies, which is left out, and can change the value by a third or more.", "In its harmonic spectrum, by frozen waves, a mode at Γ or on the zone's boundary is too soft, beside the calculation's noise, to be sure of its frequency or that it's real."]}, "run_times": {"this_property": ["Drawing of randomly displaced supercells: 1 s on 4 vCPUs (Intel Xeon).", "r²SCAN+rVV10 single point, 74 runs: from 8 s (36 atoms, 4 k-points) to 26 s (45 atoms, 3 k-points) on 16 vCPUs (AMD EPYC), summing to 14 min.", "r²SCAN+rVV10 single point, 30 runs: from 19 s (27 atoms, 6 k-points) to 25 s (36 atoms, 3 k-points) on 4 vCPUs (AMD EPYC), summing to 11 min.", "r²SCAN DFPT permittivity and Born charges with their ground state (9 atoms, 98 k-points, further k-points of its own for the field's response): 27 s on 16 vCPUs (AMD EPYC).", "phono3py and FourPhonon, phonon Boltzmann transport with three-phonon scattering and randomly sampled four-phonon processes, after a fit of force constants to given forces (9 atoms, 1,083 three-phonon q-points): 5.5 min on 16 vCPUs (AMD EPYC).", "Together these used 6.2 vCPU-hours."]}}